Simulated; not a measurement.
{"formula": "Cu2ZrF8", "space_group": "I222", "property": "a calculation that gave no result", "of": {"calculation": "magnetocrystalline anisotropy", "settings": {"functional": "r2SCAN", "self-consistent": false}}, "method": {"name": "magnetocrystalline anisotropy, for the crystal as relaxed in r²SCAN+U (U = 3 eV on Cu)", "program": "dft"}, "notes": ["The remaining notes are on the crystal's structure and ground state.", "In our tests on five chlorides and bromides, the gap in r²SCAN with a U was up to 1.5 eV too narrow. We have tested no fluoride, whose gap may be several eV too narrow.", "r²SCAN+U can choose the wrong magnetic order, or give one to a crystal that really has none."], "structure": {"cell": {"a": 5.043, "b": 5.401, "c": 9.962}, "sites": [["Cu", "4i", 0, 0, 0.2784], ["Zr", "2b", 0.5, 0, 0], ["F", "8k", 0.184, 0.1953, 0.5931], ["F", "8k", 0.2314, 0.1391, 0.8534]], "relaxed_in": "r²SCAN+U (U = 3 eV on Cu)", "starting_structure": "a calculated one from the Alexandria database"}, "ground_state": {"method": "r²SCAN+U", "program": "dft", "energy_above_hull_meV_per_atom": 37, "magnetic_order": "antiferromagnetic"}, "notes_on_the_results": {"notes": ["The anisotropy is not settled, since the spins' response to spin–orbit coupling could not be solved in second variation. Self-consistent runs, which don't need that response, weren't made."]}, "run_times": {"this_calculation": ["r²SCAN single point with force-theorem magnetic anisotropy, stopped by an error (22 atoms, 54 k-points, spin-polarised): 56 s on 16 vCPUs (AMD EPYC).", "r²SCAN single point (22 atoms, 54 k-points, spin-polarised): 66 s on 4 vCPUs (AMD EPYC).", "pymatgen, Ewald sums of magnetic dipoles: 2 s on 4 vCPUs (AMD EPYC).", "Together these used 19 vCPU-minutes."]}}